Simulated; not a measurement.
{"formula": "Sc2W3Si4", "space_group": "Pnma", "property": "relaxed structure and formation energy", "method": {"name": "r²SCAN", "program": "our DFT code", "known_error": "On alloys and other crystals with few anions or none in our tests, it missed measured formation enthalpies by 0.05 eV per atom and volumes by 1.5% on average. Its competing phases and elements may have used one too. Put on one zero, their energies agreed within 0.13 meV per atom in nine of ten, but about one magnetic run in fifty ended in another state."}, "notes": ["A learned potential took the relaxation's first steps, and DFT finished it. No distortion of lower symmetry was looked for, except any that an order of spins or orbitals brings, so the crystal may be unstable against one.", "The values with spin–orbit coupling rest on a further run, with no atom moved. All the others leave it out. In our tests on six compounds, our DFT code and VASP differed by 0.01 eV per atom on average in the coupling's effect on the formation energy.", "The hull is built from a list of measured and predicted phases of these elements, in the same method. Most of those were relaxed by a learned potential and then loosely by DFT, which in a few left the potential's cell as it was.", "In our tests the cohesive energies of 22 transition metals missed by 0.4 eV per atom on average, and a compound carries its elements' errors in proportion.", "The states at the Fermi level are averaged over about 0.1 eV.", "A label such as W1 counts that element's sites, in the structure's order.", "Our list of phases has no other structure of this formula, so none was compared."], "values": {"formation_energy_eV_per_atom": -0.6, "energy_above_hull_meV_per_atom": 0, "cohesive_energy_eV_per_atom": 6.23, "band_gap_eV": 0.0, "states_at_fermi_level_per_eV_per_atom": 0.3, "unenhanced_sommerfeld_coefficient_mJ_per_K2_per_mol_of_atoms": 0.7, "density_g_per_cm3": 8.98, "volume_Å3_per_atom": 15.49, "magnetic_order": "none", "formation_energy_with_spin_orbit_eV_per_atom": -0.583, "band_gap_with_spin_orbit_eV": 0.0, "states_at_fermi_level_with_spin_orbit_per_eV_per_atom": 0.29, "dimensions_of_bonding": 3, "is_polar": false, "nearest_neighbours_Å": {"Si–Si": 2.48, "W–Si": 2.49, "Sc–Si": 2.69}, "neighbours": {"Sc": "7 Si at 2.69 to 2.90 Å, 7 W at 3.14 to 3.62 Å and 3 Sc (1 at 3.27 and 2 at 3.44 Å)", "W1": "6 Si (3 at 2.56, 2 at 2.61 and 1 at 2.73 Å), 4 W (2 at 2.93 and 2 at 2.99 Å) and 4 Sc (2 at 3.15 and 2 at 3.19 Å)", "W2": "6 Si at 2.49 to 2.62 Å, 5 W at 2.93 to 3.46 Å and 5 Sc at 3.14 to 3.62 Å", "Si1": "1 Si at 2.48 Å, 6 W (4 at 2.53, 1 at 2.56 and 1 at 2.73 Å) and 2 Sc at 2.80 Å", "Si2": "1 Si at 2.48 Å, 4 W (2 at 2.56 and 2 at 2.62 Å) and 4 Sc (2 at 2.72 and 2 at 2.77 Å)", "Si3": "1 Si at 2.49 Å, 4 W at 2.49 to 2.61 Å and 4 Sc at 2.69 to 2.90 Å"}, "lowest_mixture_of_other_formulas": [{"formula": "Sc2W4Si5", "space_group": "Ibam", "share_of_atoms": 0.815, "formation_energy_eV_per_atom": -0.497, "structure_is_by_analogy": true}, {"formula": "ScSi", "space_group": "Cmcm", "share_of_atoms": 0.148, "formation_energy_eV_per_atom": -0.87, "structure_is_from": "the Materials Project"}, {"formula": "W", "share_of_atoms": 0.037}], "energy_above_that_mixture_meV_per_atom": -66}, "structure": {"cell": {"a": 6.534, "b": 12.61, "c": 6.766}, "sites": [["Sc", "8d", 0.004, 0.0921, 0.1696], ["W", "4c", 0.1636, 0.25, 0.4965], ["W", "8d", 0.17, 0.6239, 0.3346], ["Si", "4c", 0.033, 0.25, 0.8793], ["Si", "4c", 0.2982, 0.25, 0.1411], ["Si", "8d", 0.1657, 0.0443, 0.5376]], "relaxed_in": "r²SCAN", "before_relaxation": {"source": "a calculated one from the Materials Project", "space_group": "Pnma", "cell": {"a": 6.58, "b": 12.662, "c": 6.789}, "sites": [["Sc", "8d", 0.0069, 0.0924, 0.1695], ["W", "4c", 0.1671, 0.25, 0.4965], ["W", "8d", 0.1672, 0.6246, 0.3356], ["Si", "4c", 0.0363, 0.25, 0.8815], ["Si", "4c", 0.3027, 0.25, 0.1429], ["Si", "8d", 0.1682, 0.0444, 0.5373]]}}, "notes_on_the_results": {"notes": ["The formation energy is relative to hcp Sc (ferromagnetic in r²SCAN, unlike the real metal; the moments lower it by about 40 meV per atom), bcc W and diamond Si.", "The relaxed crystal is itself among the listed phases, one from the Materials Project, and the Materials Project or the COD lists a sample in its space group.", "No lower state came from starting with parallel spins."]}, "run_times": {"relaxation_and_ground_state": ["The learned potential PET-MAD, first guess at the structure, which DFT may not use (36 atoms): 16 s on 4 vCPUs (AMD EPYC).", "Our DFT code, r²SCAN single point, 2 runs (36 atoms): 39 s (18 k-points, spin-polarised) and 42 s (64 k-points, light settings) on 4 vCPUs (Intel Xeon 6975P-C).", "Our DFT code, r²SCAN single point, 2 runs (36 atoms, 64 k-points, spin-polarised, light settings): 3 s each on one H100 GPU.", "Our DFT code, r²SCAN single point (36 atoms, 180 k-points): 42 s on 16 vCPUs (Intel Xeon).", "Our DFT code, r²SCAN relaxation (36 atoms, 64 k-points, 5 steps): 7.3 min on 4 vCPUs (AMD EPYC 7571).", "Our DFT code, r²SCAN single point with band energies (36 atoms, 90 k-points, bands at 107 k-points): 39 s on 16 vCPUs (AMD EPYC).", "Our DFT code, r²SCAN single point with density of states (36 atoms, 54 k-points, 432-point k-mesh for the density of states): 2.6 min on 4 vCPUs (Intel Xeon Platinum 8488C).", "Our DFT code, r²SCAN+SOC single point with density of states (36 atoms, 54 k-points, 432-point k-mesh for the density of states): 1.9 min on 16 vCPUs (AMD EPYC).", "Together these used 98 vCPU-minutes and 7 s of an H100."]}}